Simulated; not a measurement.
{"formula": "MgZnO2", "space_group": "I-42d", "property": "effective masses", "method": {"name": "r²SCAN without spin–orbit coupling or phonons, as the bare bands' conductivity masses, averaged over each edge's carriers at 300 K", "program": "The DFT code and BoltzTraP2 26.3.1", "known_error": "In our tests against HSE06 with spin–orbit coupling, r²SCAN's mean masses were 8% off for the electrons of 12 semiconductors and 13% off for the holes of nine, which were mostly too light."}, "notes": ["A carrier's mass is the harmonic mean over directions.", "The distance to the next band is the least at one k-point, among the states within 0.1 eV of the edge.", "The remaining notes are on the crystal's structure and ground state.", "The gap in r²SCAN is typically 20 to 30% too narrow, by our tests."], "caution": "The crystal's structure or ground state is in some doubt; see the notes after the results.", "structure": {"cell": {"a": 4.541, "c": 9.161}, "sites": [["Mg", "4a", 0, 0, 0], ["Zn", "4b", 0, 0, 0.5], ["O", "8d", 0.2472, 0.25, 0.125]], "relaxed_in": "r²SCAN", "starting_structure": "a calculated one from the Alexandria database"}, "values": {"electron_mass_mₑ": 0.31, "electron_masses_by_direction_mₑ": {"in the ab plane": 0.31, "along c": 0.31}, "electron_density_of_states_mass_mₑ": 0.31, "effective_density_of_conduction_states_at_300_K_per_cm3": 4.3e+18, "conduction_bottom_at": "Γ", "distance_to_the_next_conduction_band_eV": 3.6, "hole_mass_mₑ": 2.8, "hole_masses_by_direction_mₑ": {"in the ab plane": 3.1, "along c": 2.4}, "hole_density_of_states_mass_mₑ": 3.6, "effective_density_of_valence_states_at_300_K_per_cm3": 1.7e+20, "valence_top_at": "Γ", "distance_to_the_next_valence_band_eV": 0.0}, "ground_state": {"method": "r²SCAN", "program": "dft", "energy_above_hull_meV_per_atom": 69, "magnetic_order": "none"}, "notes_on_the_results": {"notes": ["The remaining notes are on the crystal's structure and ground state.", "Another structure of this formula, one from the Materials Project in space group R-3m, lies 19 meV per atom below the crystal."]}, "run_times": {"this_property": ["r²SCAN single point with band energies, 4 runs (8 atoms, 5×5×5 k-mesh): from 5 s (bands at 33 k-points) to 12 s (bands at 251 k-points) on 4 vCPUs (AMD EPYC), summing to 33 s.", "r²SCAN single point with band energies, 2 runs (8 atoms, 5×5×5 k-mesh, bands at 320 k-points): 4 to 7 s each on 16 vCPUs (AMD EPYC).", "BoltzTraP2, band interpolation and Boltzmann transport (8 atoms, 4 bands, 561 irreducible k-points): 42 s on 4 vCPUs (AMD EPYC).", "Together these used 7.9 vCPU-minutes."]}}